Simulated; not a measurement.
{"formula": "CsAuSe", "space_group": "Cmcm", "property": "relaxed structure and formation energy", "method": {"name": "r²SCAN+rVV10", "program": "our DFT code"}, "notes": ["The values with spin–orbit coupling rest on a further run, with no atom moved. All the others leave it out. In our tests on six compounds, our DFT code and VASP differed by 0.01 eV per atom on average in the coupling's effect on the formation energy.", "The hull is built from a list of measured and predicted phases of these elements, in the same method. Most of those were relaxed by a learned potential and then loosely by DFT, which in a few left the potential's cell as it was.", "In our tests the cohesive energies of 22 transition metals missed by 0.4 eV per atom on average, and a compound carries its elements' errors in proportion.", "The formation energy is relative to bcc Cs, fcc Au and trigonal Se.", "The gap in r²SCAN+rVV10 is typically 20 to 30% too narrow, by our tests."], "structure": {"cell": {"a": 7.096, "b": 8.64, "c": 6.822}, "sites": [["Cs", "4c", 0, 0.3722, 0.25], ["Au", "4a", 0, 0, 0], ["Se", "4c", 0, 0.7991, 0.25]], "relaxed_in": "r²SCAN+rVV10", "before_relaxation": {"source": "a calculated one from the Open Quantum Materials Database", "space_group": "P2_1/m", "cell": {"a": 5.533, "b": 7.22, "c": 5.806, "beta": 99.78}, "sites": [["Cs", "2e", 0.4016, 0.25, 0.6655], ["Au", "2a", 0, 0, 0], ["Se", "2e", 0.8442, 0.25, 0.2223]]}}, "values": {"formation_energy_eV_per_atom": -0.857, "energy_above_hull_meV_per_atom": 0, "cohesive_energy_eV_per_atom": 3.29, "band_gap_eV": 2.03, "gap_is_direct": false, "least_direct_gap_eV": 2.3, "density_g_per_cm3": 6.49, "volume_Å3_per_atom": 34.85, "magnetic_order": "none", "formation_energy_with_spin_orbit_eV_per_atom": -0.842, "band_gap_with_spin_orbit_eV": 1.93, "least_direct_gap_with_spin_orbit_eV": 2.2, "dimensions_of_bonding": 3, "is_polar": false, "nearest_neighbours_Å": {"Au–Se": 2.43, "Cs–Se": 3.6}, "neighbours": {"Cs": "5 Se (2 at 3.60, 1 at 3.69 and 2 at 3.72 Å) and 2 Au at 3.64 Å", "Au": "2 Se at 2.43 Å (180° apart)", "Se": "2 Au at 2.43 Å (89° apart) and 5 Cs (2 at 3.60, 1 at 3.69 and 2 at 3.72 Å) [distorted SeAu₂Cs₅ pentagonal bipyramid]"}, "shortest_distances_of_other_pairs_Å": {"Au–Au": 3.41}, "lowest_mixture_of_other_formulas": [{"formula": "Cs4Au6Se5", "space_group": "P31m", "share_of_atoms": 0.714, "formation_energy_eV_per_atom": -0.702, "structure_is_by_analogy": true}, {"formula": "Cs3AuSe2", "space_group": "R-3c", "share_of_atoms": 0.286, "formation_energy_eV_per_atom": -1.122, "structure_is_by_analogy": true}], "energy_above_that_mixture_meV_per_atom": -35}, "measured": ["Measured at an unlisted temperature: a = 7.165 Å, b = 8.625 Å and c = 6.862 Å (Bronger and Kathage, Journal of Alloys and Compounds, 1992; COD 1510104). The relaxed volume is 1.4% smaller. In the measured cell, the relaxed fractional coordinates put every atom within 0.04 Å of its measured place.", "Measured: volume 35.34 Å³/atom (diffraction)."], "notes_on_the_results": {"notes": ["DFT reaches this structure both by itself and after a learned potential has taken the relaxation's first steps. No distortion of lower symmetry was looked for, except any that an order of spins or orbitals brings, so the crystal may be unstable against one.", "The crystal's relaxation began in space group P2_1/m with 6 atoms in the primitive cell, and ended within 0.03 Å of the higher symmetry of space group Cmcm.", "Learned potentials relaxed some other structures of this formula and put them higher, and DFT didn't calculate them, so one may still be lower. The nearest is in space group Pmma, and is estimated to lie about 20 meV per atom higher.", "The relaxed crystal is itself among the listed phases, one from the Materials Project, and the Materials Project or the COD lists a sample in its space group.", "No moments survive from a start with parallel spins.", "The band gap is indirect, from the zone-boundary point k = (0, 1, 0) to a point near k = (0, 0.17, 0). The least direct gap lies at the zone-boundary point k = (0, 1, 0). Here k is in the reciprocal axes of the conventional cell."], "on_the_method": {"known_error": "On compounds with a large volume per atom in our tests, it missed measured formation enthalpies by 0.06 eV per atom and volumes by 1.7% on average. Its competing phases and elements may have used any of our builds. Put on one zero, their energies agreed within 0.13 meV per atom in nine of ten, but about one magnetic run in fifty ended in another state."}}, "run_times": {"relaxation_and_ground_state": ["The learned potential PET-MAD, first guess at the structure, which DFT may not use (6 atoms): 16 s on 4 vCPUs (AMD EPYC).", "Our DFT code, r²SCAN+rVV10 single point, 3 runs (6 atoms): from 13 s (36 k-points) to 20 s (40 k-points, spin-polarised) on 4 vCPUs (Intel Xeon), summing to 52 s.", "Our DFT code, r²SCAN+rVV10 relaxation, 5 runs (6 atoms): from 19 s (36 k-points, 4 steps) to 43 s (40 k-points, 10 steps) on 4 vCPUs (Intel Xeon), summing to 2.4 min.", "Our DFT code, r²SCAN+rVV10 relaxation (6 atoms, 192 k-points, 2 steps): 6 s on 16 vCPUs (AMD EPYC).", "Our DFT code, r²SCAN+rVV10 single point with band energies, 2 runs (6 atoms, 48 k-points): 12 s (bands at 16 k-points) and 29 s (bands at 111 k-points) on 4 vCPUs (Intel Xeon).", "Our DFT code, r²SCAN+rVV10+SOC single point with band energies (6 atoms, 36 k-points, bands at 14 k-points): 6 s on 16 vCPUs (Intel Xeon).", "Together these used 20 vCPU-minutes."]}}